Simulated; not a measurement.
{"series": "Wet etching by H₂SO₄, with 3 further water molecules: Si–N(SiH₃)₂, with NH₂ or F on the centre", "what_changes": "the number of F groups on the centre", "about": "These values are gathered from the members' own records, and the series may have further members that aren't given here. A pair of members is compared in the methods that have both. The methods disagree on it if two put it in opposite orders, each by more than any stated margin, and it's otherwise too close to tell if one is within that margin. Signs are counted likewise. A percentage is null where the mean size is within the margin. Agreement between methods doesn't show that they're right.", "quantities": [{"quantity": "the free-energy barrier at 25 °C, in kJ/mol, as the largest rise from the separate reactants, their complex or an intermediate", "methods_and_checks": ["Each cluster is a free molecule, whose name gives the bond that breaks after a dash, or as atoms 1 and 2 of its SMILES, and one step's rate isn't a film's etch rate. The functionals' values are def2-TZVPD single points by PySCF 2.15.1, in SMD water unless another continuum is named, on B3LYP-D4's structures, which a learned potential proposed, and with B3LYP-D4's vibrations. Any CCSD(T) is Psi4 1.11's DLPNO, with MP2's correction to the basis limit and ωB97M-V's solvation. The separate reactants are the cluster alone, and the etchant with its waters, each at 1 mol/L but for water, which is pure. Every method's barrier is along the path whose top is the lowest found by ωB97M-V, though it may start from a minimum beside that path, and every method's highest free energy is on that same path, which needn't be the lowest by the other methods. These calculations missed their check against measurements. ωB97M-V's barriers are 13 kJ/mol (17%) off on average for molecules in water, and order 49 of 53 clearly different pairs rightly, but its differences are about as far off as the measured ones are large. Against films' etch rates it's 27 kJ/mol (30%) off for Si, Ge and their compounds, and 44 (54%) too low for metals' oxides. It orders only 24 of 35 clear pairs of films rightly, and wrongly makes nitride faster than silica in dilute HF, and Ge slower than Si in H₂O₂.", "The etchant's parts start together, and the cost of bringing them together from a dilute bath is left out."]}, {"quantity": "the path's highest free energy above the separate reactants at 25 °C, in kJ/mol", "methods_and_checks": ["Each cluster is a free molecule, whose name gives the bond that breaks after a dash, or as atoms 1 and 2 of its SMILES, and one step's rate isn't a film's etch rate. The functionals' values are def2-TZVPD single points by PySCF 2.15.1, in SMD water unless another continuum is named, on B3LYP-D4's structures, which a learned potential proposed, and with B3LYP-D4's vibrations. Any CCSD(T) is Psi4 1.11's DLPNO, with MP2's correction to the basis limit and ωB97M-V's solvation. The separate reactants are the cluster alone, and the etchant with its waters, each at 1 mol/L but for water, which is pure. Every method's barrier is along the path whose top is the lowest found by ωB97M-V, though it may start from a minimum beside that path, and every method's highest free energy is on that same path, which needn't be the lowest by the other methods. These calculations missed their check against measurements. ωB97M-V's barriers are 13 kJ/mol (17%) off on average for molecules in water, and order 49 of 53 clearly different pairs rightly, but its differences are about as far off as the measured ones are large. Against films' etch rates it's 27 kJ/mol (30%) off for Si, Ge and their compounds, and 44 (54%) too low for metals' oxides. It orders only 24 of 35 clear pairs of films rightly, and wrongly makes nitride faster than silica in dilute HF, and Ge slower than Si in H₂O₂.", "The etchant's parts start together, and the cost of bringing them together from a dilute bath is left out."], "members": [{"member": "Si(NH₂)₃–N(SiH₃)₂", "ωB97M-V": -16.2, "PBE0-D3(BJ)": -18.0, "r²SCAN-D4": -15.3, "LC-ωPBE-D3(BJ)": -23.3}, {"member": "SiF₃–N(SiH₃)₂", "ωB97M-V": 51.4, "PBE0-D3(BJ)": 53.7, "r²SCAN-D4": 51.0, "LC-ωPBE-D3(BJ)": 52.4, "ωB97M-V in C-PCM": 50.7}]}, {"quantity": "the free energy of the whole reaction with the neutral reagent, between separate molecules with no explicit water at 25 °C, in kJ/mol", "methods_and_checks": ["Each cluster is a free molecule, whose name gives the bond that breaks after a dash, or as atoms 1 and 2 of its SMILES, and one step's rate isn't a film's etch rate. The functionals' values are def2-TZVPD single points by PySCF 2.15.1, in SMD water unless another continuum is named, on B3LYP-D4's structures, which a learned potential proposed, and with B3LYP-D4's vibrations. Any CCSD(T) is Psi4 1.11's DLPNO, with MP2's correction to the basis limit and ωB97M-V's solvation. The separate reactants are the cluster alone, and the etchant with its waters, each at 1 mol/L but for water, which is pure.", "Against eight measured equilibria, ωB97M-V's net reactions are 28 kJ/mol (109%) too favourable for the four in which HF replaces a borate's OH, and 6 (47%) off on average for the rest."], "members": [{"member": "Si(NH₂)₃–N(SiH₃)₂", "note": "The form of N[Si](N)(N)OS(=O)(=O)O that is used has NH₃(Si) and O(S) in place of the named form's NH₂(Si) and OH(S), since none was found that is clearly lower by ωB97M-V.", "ωB97M-V": -118.1, "PBE0-D3(BJ)": -117.4, "r²SCAN-D4": -122.5, "LC-ωPBE-D3(BJ)": -120.1, "CCSD(T)": -118.1, "ωB97M-V in C-PCM": -108.7}, {"member": "SiF₃–N(SiH₃)₂", "ωB97M-V": 11.4, "PBE0-D3(BJ)": 13.3, "r²SCAN-D4": 6.9, "LC-ωPBE-D3(BJ)": 15.6, "CCSD(T)": 9.1, "ωB97M-V in C-PCM": 6.0}], "agreement": {"margin": 4.0, "all methods": {"on_each_member's_sign": {"agree": 2, "disagree": 0}, "on_each_pair's_order": {"agree": 1, "disagree": 0}}, "PBE0-D3(BJ) against ωB97M-V": {"on_each_member's_sign": {"agree": 2, "disagree": 0}, "on_each_pair's_order": {"agree": 1, "disagree": 0}, "mean_difference": 1.3, "mean_absolute_difference_as_percent_of_the_mean_size": 2.0, "mean_absolute_difference_in_changes_between_members_as_percent_of_their_mean_size": 0.9}, "r²SCAN-D4 against ωB97M-V": {"on_each_member's_sign": {"agree": 2, "disagree": 0}, "on_each_pair's_order": {"agree": 1, "disagree": 0}, "mean_difference": -4.45, "mean_absolute_difference_as_percent_of_the_mean_size": 6.9, "mean_absolute_difference_in_changes_between_members_as_percent_of_their_mean_size": 0.1}, "LC-ωPBE-D3(BJ) against ωB97M-V": {"on_each_member's_sign": {"agree": 2, "disagree": 0}, "on_each_pair's_order": {"agree": 1, "disagree": 0}, "mean_difference": 1.1, "mean_absolute_difference_as_percent_of_the_mean_size": 4.8, "mean_absolute_difference_in_changes_between_members_as_percent_of_their_mean_size": 4.8}, "CCSD(T) against ωB97M-V": {"on_each_member's_sign": {"agree": 2, "disagree": 0}, "on_each_pair's_order": {"agree": 1, "disagree": 0}, "mean_difference": -1.15, "mean_absolute_difference_as_percent_of_the_mean_size": 1.8, "mean_absolute_difference_in_changes_between_members_as_percent_of_their_mean_size": 1.8}, "ωB97M-V in C-PCM against ωB97M-V": {"on_each_member's_sign": {"agree": 2, "disagree": 0}, "on_each_pair's_order": {"agree": 1, "disagree": 0}, "mean_difference": 2.0, "mean_absolute_difference_as_percent_of_the_mean_size": 11.4, "mean_absolute_difference_in_changes_between_members_as_percent_of_their_mean_size": 11.4}}}]}